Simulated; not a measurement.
{"formula": "LaTi(PO4)2", "space_group": "C2", "property": "spontaneous polarisation and its reversal", "method": {"name": "r²SCAN+U (U = 1.4 eV on Ti), by the Berry phase along a path from a relaxed non-polar structure, at 0 K", "program": "The DFT code, with our own scripts for that structure, the path, the branch and the barrier", "known_error": "In our tests on 22 ferroelectric phases, the polarisation at 0 K was typically 28% from the one measured at finite temperature and usually too high, by half or more in all five with barriers under 5 meV per atom. At worst it was 6.6 times the measured one in SrBi₂Ta₂O₉ and 3.5 times in Sn₂P₂S₆, or 1.9 and 2.3 times other published values, which we took up only after seeing those misses. No measurement tests the barrier or the field."}, "notes": ["The polarisation is the change from the reference, a non-polar structure halfway to the reversed crystal, on the one branch that the Berry phase follows over 6 points of a path from there to the crystal, which are interpolated and not relaxed. It is the charge that this route carries, and one that moves other atoms, or turns whole molecules, can give another size or the opposite sign.", "The shifts of the crystal's sites run from the reference to the crystal, and are measured from the mean of the O atoms.", "The reference is the top of the path. Another route could be easier.", "References were sought only in the cell of the crystal's magnetic order. An antipolar order that needs a larger cell wasn't tried, and could lie far lower, even below the crystal.", "The remaining notes are on the crystal's structure and ground state.", "r²SCAN+U can choose the wrong magnetic order, or give one to a crystal that really has none.", "A U can give moments to a compound with one d electron that really has none, as it does the metal SrVO₃, and VO₂, whose ions really pair."], "caution": "Some of these results are doubtful; see the notes after them.", "values": {"spontaneous_polarisation_μC_per_cm2": 13.1, "switching_barrier_upper_bound_meV_per_atom": 3.6, "polar_well_depth_upper_bound_meV_per_atom": null, "ideal_switching_field_upper_bound_MV_per_cm": null, "its_components_along_the_axes_μC_per_cm2": {"b": 13.1}, "quanta_between_branches_μC_per_cm2": {"b": 54.5}, "shifts_along_the_polarisation_Å": {"La": 0.27, "Ti": 0.04, "P": 0.02, "O1": 0.13, "O2": 0.11, "O3": -0.2, "O4": -0.04}, "reference_band_gap_eV": 2.22, "reference_energy_above_the_crystal_meV_per_atom": null, "reference_structure": {"space_group": "C2/m", "cell": {"a": 8.025, "b": 5.281, "c": 7.354, "beta": 94.2}, "sites": [["La", "2a", 0, 0, 0], ["Ti", "2c", 0, 0, 0.5], ["P", "4i", 0.3678, 0, 0.7266], ["O", "4i", 0.2378, 0, 0.5662], ["O", "4i", 0.2975, 0, 0.9155], ["O", "8j", 0.0243, 0.2581, 0.284]]}}, "structure": {"cell": {"a": 8.006, "b": 5.265, "c": 7.361, "beta": 93.81}, "sites": [["La", "2a", 0, 0, 0], ["Ti", "2b", 0, 0.9575, 0.5], ["P", "4c", 0.1325, 0.4532, 0.2735], ["O", "4c", 0.0076, 0.2316, 0.2935], ["O", "4c", 0.0427, 0.7129, 0.2741], ["O", "4c", 0.2026, 0.4109, 0.0858], ["O", "4c", 0.2371, 0.9418, 0.5677]], "relaxed_in": "r²SCAN+U (U = 1.4 eV on Ti)", "starting_structure": "a calculated one from the Alexandria database"}, "ground_state": {"method": "r²SCAN+U", "program": "dft", "energy_above_hull_meV_per_atom": 25, "magnetic_order": "antiferromagnetic"}, "notes_on_the_results": {"notes": ["Relaxed with its symmetry held, the reference came out 3.6 meV per atom above the crystal. It is given with its own axes, origin and order of sites.", "The ideal field, which is too unsure to be given as a value, came out as 5.3 MV/cm, from the path's steepest slope of the energy against the polarisation, with the whole crystal turning over at once. Real crystals switch at far lower fields, by moving the walls between domains, if they don't break down first.", "The path has a gap at every point that was calculated.", "With a U this crystal's electrons have several states, which weren't searched again in the reference. That could therefore lie lower, so its energy, the well's depth and the field aren't given as values. Where a reference slides back into the crystal, it is relaxed again from a symmetric filling of the orbitals, which can leave it tens of meV per atom too high."]}, "run_times": {"this_property": ["r²SCAN+U relaxation (24 atoms, 36 k-points, spin-polarised, 7 steps): 28 s on 16 vCPUs (Intel Xeon).", "r²SCAN+U single point (24 atoms, 120 k-points, spin-polarised): 20 s on 16 vCPUs (Intel Xeon).", "r²SCAN+U single point with band energies, 2 runs (24 atoms, 120 k-points, spin-polarised): 27 s (bands at 67 k-points) and 78 s (bands at 135 k-points) on 16 vCPUs (Intel Xeon).", "r²SCAN+U single point with Berry-phase polarisation, 6 runs (24 atoms, 72 k-points, spin-polarised): 13 to 24 s each on 16 vCPUs (Intel Xeon), summing to 2.0 min.", "Together these used 73 vCPU-minutes."]}}